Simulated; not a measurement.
{"formula": "In2Ga2Al", "space_group": "P4/mbm", "property": "plasma frequency and Fermi velocity", "method": {"name": "r²SCAN", "program": "The DFT code and BoltzTraP2 26.3.1", "known_error": "In our tests on 28 metals, its plasma frequencies missed the measured ones by 13% in the median and were mostly too high, most of all in the magnets Fe and FeSn, at 1.7 and 2.6 times the measured."}, "notes": ["BoltzTraP2 interpolated the bands from 4116 irreducible k-points. The sums over the Fermi surface are at 300 K, without spin–orbit coupling. The plasma frequency is Drude's, unscreened. All electrons are taken to have one mean free path λ, which isn't calculated. Correlations that make electrons heavier are left out."], "structure": {"cell": {"a": 6.967, "c": 4.434}, "sites": [["In", "4g", 0.1821, 0.6821, 0], ["Ga", "4h", 0.3687, 0.8687, 0.5], ["Al", "2b", 0, 0, 0.5]], "relaxed_in": "r²SCAN", "starting_structure": "a calculated one from the Alexandria database"}, "values": {"plasma_frequency_eV": 8.28, "rms_fermi_velocity_1e5_m_per_s": 11.5, "resistivity_times_mean_free_path_1e-16_ohm_m2": 8.8, "lowest_plasma_frequency_eV": 8.09, "highest_plasma_frequency_eV": 8.64, "resistivity_times_mean_free_path_along_best_axis_1e-16_ohm_m2": 8.27, "resistivity_times_mean_free_path_along_worst_axis_1e-16_ohm_m2": 9.09}, "ground_state": {"method": "r²SCAN", "program": "dft", "energy_above_hull_meV_per_atom": 131, "magnetic_order": "none"}, "notes_on_the_results": {"notes": ["The plasma frequency is 8.09 eV in the ab plane and 8.64 along c, with a root mean square of 8.28. On their own k-mesh, these sums have 0.43 states per eV and atom at the Fermi level.", "The resistivity times λ is 9.09 × 10⁻¹⁶ Ω m² in the ab plane and 8.27 along c, with a harmonic mean of 8.80."]}, "run_times": {"this_property": ["r²SCAN single point with band energies (10 atoms, 192 k-points, bands at 48 k-points): 18 s on 4 vCPUs (Intel Xeon).", "r²SCAN single point with band energies, 11 runs (10 atoms, 192 k-points): from 8 s (bands at 252 k-points) to 40 s (bands at 2,058 k-points) on 16 vCPUs, summing to 3.5 min.", "BoltzTraP2, band interpolation and Boltzmann transport, 5 runs (10 atoms, 7 bands): from 14 s (110 irreducible k-points) to 31 s (1,575 irreducible k-points) on 4 vCPUs (Intel Xeon), summing to 94 s.", "BoltzTraP2, band interpolation and Boltzmann transport (10 atoms, 7 bands, 4,116 irreducible k-points): 81 s on 32 vCPUs (AMD EPYC).", "Together these used 1.8 vCPU-hours."]}}